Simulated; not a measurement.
{"material": "amorphous Ga₄₀Sn₄₀In₂₀ oxide", "nominal_atomic_percent": {"Ga": 14.81, "In": 7.41, "O": 62.96, "Sn": 14.81}, "how_its_cells_were_made": "The learned potential PET-MAD-S 1.6 cooled 6 melts of about 99 atoms (starting temperature 3200 to 4300 K) at 71 to 94 K/ps, with its pressure corrected to DFT's, to 45% of their starting temperature, and then to 300 K in a few ps. VASP, in r²SCAN+rVV10 without spin, then relaxed each glass's atoms and volume at 0 K. Springs kept the hot anions from pairing. So fast a quench leaves more disorder than a real glass has, and the composition may really crystallise or unmix.", "cell": "Number 3 of 6. One cell's values scatter about the glass's.", "atoms_in_the_cell": {"Ga": 15, "In": 7, "O": 61, "Sn": 14}, "structure": {"method": "A learned potential's quench, last relaxed in r²SCAN+rVV10 by our DFT code.", "cubic_cell_side_angstrom": 10.693, "positions_angstrom": {"Ga": [[0.14, 2.39, 3.01], [2.87, 0.49, 7.35], [10.6, 0.98, 5.93], [4.99, 5.13, 1.49], [4.21, 5.0, 8.93], [8.12, 1.51, 0.62], [7.5, 1.32, 6.55], [7.18, 8.16, 5.57], [4.44, 2.73, 5.7], [2.52, 6.75, 0.77], [2.96, 10.22, 10.51], [8.78, 4.26, 9.07], [1.28, 5.76, 5.14], [2.77, 8.81, 4.98], [5.23, 9.19, 7.91]], "In": [[5.56, 1.78, 8.91], [10.27, 6.83, 9.72], [9.61, 3.8, 5.64], [1.55, 3.57, 7.96], [0.01, 4.03, 0.58], [8.12, 8.3, 1.63], [4.74, 8.53, 2.07]], "O": [[2.71, 5.37, 8.0], [1.01, 1.17, 7.35], [1.15, 10.41, 0.44], [3.87, 6.47, 2.28], [6.33, 1.34, 0.06], [9.54, 3.61, 2.45], [8.35, 4.34, 7.3], [8.42, 8.21, 6.9], [5.79, 5.12, 3.22], [0.86, 5.05, 3.52], [2.14, 10.16, 8.84], [9.03, 8.45, 10.4], [4.3, 3.38, 1.69], [9.2, 0.53, 10.01], [10.65, 7.11, 4.9], [3.68, 1.05, 0.64], [7.39, 8.86, 3.89], [7.27, 0.7, 4.82], [10.21, 6.0, 0.92], [6.26, 6.58, 5.61], [1.43, 2.26, 9.65], [9.83, 8.71, 2.75], [4.77, 1.75, 4.22], [10.35, 0.6, 2.82], [8.44, 6.36, 2.86], [8.79, 3.11, 10.52], [3.22, 2.34, 6.99], [4.69, 4.55, 5.65], [5.29, 10.48, 2.64], [1.37, 7.63, 2.04], [7.97, 10.58, 1.74], [7.79, 4.18, 4.76], [7.16, 2.48, 2.25], [6.56, 8.48, 9.02], [6.04, 9.46, 6.25], [0.31, 2.36, 4.79], [4.57, 8.38, 4.18], [7.19, 0.41, 8.11], [3.49, 8.66, 0.51], [9.94, 10.11, 5.25], [10.63, 4.55, 9.17], [2.84, 6.76, 5.18], [9.18, 1.93, 6.64], [2.17, 4.85, 0.39], [8.31, 6.02, 9.43], [10.12, 9.77, 8.07], [4.53, 6.04, 10.44], [0.69, 4.53, 6.34], [6.32, 7.74, 0.99], [1.63, 7.38, 9.93], [0.25, 7.02, 7.72], [6.09, 2.58, 6.87], [3.6, 10.37, 5.8], [4.11, 7.79, 7.87], [1.67, 8.78, 6.49], [1.22, 2.6, 1.59], [4.46, 0.1, 8.44], [2.21, 9.84, 3.58], [5.92, 5.29, 8.31], [4.14, 3.24, 9.49], [6.73, 4.99, 0.79]], "Sn": [[2.81, 2.9, 0.39], [6.51, 6.57, 10.0], [0.85, 9.63, 2.22], [5.36, 1.65, 1.89], [8.67, 10.44, 3.62], [5.32, 10.5, 4.66], [6.61, 4.74, 6.44], [10.46, 6.59, 2.83], [0.39, 0.46, 9.3], [10.34, 8.44, 6.42], [2.22, 7.4, 8.03], [7.68, 4.47, 2.65], [4.62, 6.24, 4.38], [8.3, 9.6, 8.92]]}}, "density": {"method": "The volume that VASP's r²SCAN+rVV10 gave after the learned potential's quench.", "known_error": "It was 4% from the measured density (root mean square) in 45 oxide glasses and dense films.", "g_per_cm3": 6.09}, "thermal_conductivity": {"method": "Calculated by the harmonic theory of Allen and Feldman, in r²SCAN+rVV10 without spin, by our plane-wave PAW DFT code. That relaxed the cell's atoms again at its volume, to 0.003 eV/Å, and found its force constants by perturbation theory, at 500 eV and Γ. They were interpolated to 4×4×4 wavevectors, with the long-ranged forces of the Born charges. A mode's diffusivity sums its couplings to the others by the heat flux, and we gave that sum's delta function a Gaussian's standard deviation of 1.1 meV, which is four spacings of the lower half of the modes. The modes have Bose–Einstein statistics, and the structure is frozen at every temperature. Anharmonicity, the long free paths of sound waves, any electrons' heat and a film's interfaces are left out.", "known_error": "It usually reads low, and it failed its check on films. For about 55 bulk oxide glasses at room temperature, it gave a median 0.8 of the measured value, and 0.65 to 1.1 for eight in ten. About a quarter of those were measured as diffusivities, which we multiplied by our own heat capacities. For 19 oxide and nitride films the median was 0.8 too, but that range was 0.5 to 1.6, and it predicted the changes between one laboratory's films no better than assuming none. In–Zn and In–Ga–Zn oxides read 0.45 to 0.75, and no oxide of Hf or Zr could be checked. Other temperatures are nearly unchecked, and the cold values can be much lower still, as Si₃N₄'s was at 100 K.", "at_300_k_w_per_m_k": 0.799, "along_x_y_and_z_at_300_k_w_per_m_k": [0.858, 0.73, 0.808], "by_temperature_w_per_m_k": {"100 K": 0.444, "150 K": 0.589, "200 K": 0.685, "250 K": 0.752, "300 K": 0.799, "400 K": 0.856, "500 K": 0.887, "600 K": 0.906}}, "dielectric_response": {"method": "Perturbation theory in r²SCAN+rVV10 by our DFT code, on a shifted 2×2×2 mesh, with the ions' part from the harmonic modes at Γ. One soft mode can dominate that part in a cell.", "known_error": "These weren't themselves checked against measurements. In 356 oxide cells both constants were a median 2% above those of a method in VASP, whose static constant erred by about 25% against measured oxides. That one was 1.6 to 1.8 times too high for five of nine films with much La or Zr, and only 0.4 to 0.6 of the four highest measured constants, those of Nb₂O₅, SrTa₂O₆, LaLuO₃ and a bismuth borate.", "electronic_dielectric_constant": 4.07, "static_dielectric_constant": 13.9, "mean_born_charges_e": {"Ga": 2.98, "In": 3.29, "O": -2.05, "Sn": 4.1}}, "run_times": ["r²SCAN+rVV10 relaxation, perturbation theory with a field and Allen–Feldman sums in our DFT code (97 atoms): 585 s on 16 vCPUs (AMD EPYC)."]}